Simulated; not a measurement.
{"formula": "Mg4PdPt15", "space_group": "P4/mmm", "property": "orbital make-up of the electronic states", "method": {"name": "r²SCAN, with Löwdin's projections of the states", "program": "our DFT code", "known_error": "In our tests on 61 crystals, our DFT code and VASP agreed within 0.05 eV on a centre and 1 point on a share nine times in ten, but another choice of orbitals often changes a share by 10 to 60% of itself, and typically moves a centre by 0.1 eV, or by 0.3 for an early metal's d and 0.7 for a metal's p."}, "notes": ["Our DFT code projects the states on free atoms' orbitals, made orthogonal by Löwdin's method, and our own script averages over energy, so counts and shares are approximate.", "A shell's centre is the mean energy of the middle 80% of its filled states, over all its element's atoms, and its marks are the means around their 10% and 90% points. Its count includes its share of the bonds, so a formally empty shell has one too.", "Energies are from the Fermi level, and states are counted down to −12 eV. A shell may have gaps between its marks, so its centre is a mean and needn't be a level. Weight in a distant band can pull a mark far out, and the centre too.", "Densities of states are of both spins, and are converged to about 5%, except beside narrow peaks and in dips. Those at the Fermi level are averaged over about 0.1 eV, so beside a steep edge they take in its tail.", "The rest of the states lies in shells that aren't named, such as most elements' outer s, or in no orbital, as between the atoms. Most metals' empty p shells aren't projected on, so their neighbours' counts and shares take in part of that weight.", "These states are calculated without spin–orbit coupling, which would split Pt 5d."], "values": {"filled_shells": {"Pd 4d": {"electrons_per_atom": 9.3, "centre_eV": -2.79, "lower_mark_eV": -5.5, "upper_mark_eV": -0.6}, "Pt 5d": {"electrons_per_atom": 9.0, "centre_eV": -3.34, "lower_mark_eV": -5.7, "upper_mark_eV": -1.0}}, "states_at_the_fermi_level_per_eV_per_atom": 0.84, "mean_states_per_eV_per_atom_in_ranges_from_the_fermi_level": {"−1.5 to 0 eV": 0.95, "−0.3 to 0 eV": 0.82, "0 to 0.3 eV": 0.82, "0 to 1.5 eV": 0.4}, "shares_at_the_fermi_level_percent": {"Pt 5d": 78, "Pd 4d": 4, "the rest": 18}, "states_at_the_fermi_level_per_eV_per_atom_of_its_element": {"Pd 4d": 0.68, "Pt 5d": 0.88}}, "structure": {"cell": {"a": 3.921, "c": 19.705}, "sites": [["Mg", "2g", 0, 0, 0.2006], ["Mg", "2g", 0, 0, 0.4003], ["Pd", "1a", 0, 0, 0], ["Pt", "1c", 0.5, 0.5, 0], ["Pt", "2e", 0, 0.5, 0.5], ["Pt", "2h", 0.5, 0.5, 0.2003], ["Pt", "2h", 0.5, 0.5, 0.3998], ["Pt", "4i", 0, 0.5, 0.101], ["Pt", "4i", 0, 0.5, 0.3002]], "relaxed_in": "r²SCAN", "starting_structure": "a calculated one from the Alexandria database"}, "ground_state": {"method": "r²SCAN", "program": "our DFT code", "energy_above_hull_meV_per_atom": 0, "magnetic_order": "none"}, "notes_on_the_results": {"notes": ["Within 1.5 eV of the Fermi level the density of states, per eV and atom and averaged over about 0.1 eV, is highest (1.60) at the lower end of that range. Within 1.5 eV of the Fermi level it is lowest (0.13) at +1.15 eV."]}, "run_times": {"this_property": ["Our DFT code, r²SCAN single point with density of states (20 atoms, 243 k-points, 1,156-point k-mesh for the density of states): 75 s on 16 vCPUs (Intel Xeon)."]}}